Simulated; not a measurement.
{"formula": "HoAu3", "space_group": "Pmmn", "property": "relaxed structure and ground state", "method": {"name": "r²SCAN", "program": "our DFT code", "spin_orbit_shift_from": {"band gap": "r²SCAN+SOC in VASP"}, "in_general": "The crystal is relaxed with density functional theory in our DFT code, a plane-wave PAW code, using r²SCAN, a meta-GGA functional, with spin. DFT starts from a learned potential's guess (PET-MAD or PET-OMat) where that lies near the starting structure, and from the starting structure too where the guess goes far. A few collinear magnetic orders are tried wherever a moment survives, and the relaxation keeps the starting symmetry unless such an order lowers it. All this is at 0 K, for perfectly ordered crystals, without zero-point energy, spin–orbit coupling, a Hubbard U or long-range dispersion forces.", "caveats": ["Holding 4f in the core leaves false steps in formation energy. Beyond La's own error against measurement, our sesquioxides in plain r²SCAN are bound too weakly by 0.4 eV for each Pr, 0.25 for Nd and 0.1 for Sm, and too strongly by up to 0.1 for Tb to Er and 0.2 for Tm.", "The steps are smaller in alloys. The energy above competing phases mostly cancels these steps. A frozen 4f shell overstates the lanthanides' contraction. In our r²SCAN tests against measured cells, insulators' volumes were typically 2% too large with Pr or Nd and 1 to 2% too small with Dy to Tm, against 0.5% too large with Y, La or Lu.", "Our PAW files hold the 4f electrons of Ho in the core, as those of a trivalent ion, so its 4f moments and levels are left out unless a method treats that shell by name."]}, "notes": ["Ho is calculated as trivalent, with its 4f electrons held in the core, so their moment and levels are left out. Its PAW file is pslibrary's, regenerated by Quantum ESPRESSO 7.5's atomic code with an added f projector that was set by agreement with VASP.", "Holding 4f in the core leaves false steps in formation energy. Beyond La's own error against measurement, our sesquioxides in plain r²SCAN are bound too weakly by 0.4 eV for each Pr, 0.25 for Nd and 0.1 for Sm, and too strongly by up to 0.1 for Tb to Er and 0.2 for Tm. Gd's and Lu's, with 4f in the valence, are 0.15 and 0.2 too weak on that scale. The steps are smaller in alloys. The energy above competing phases mostly cancels these steps. A frozen 4f shell overstates the lanthanides' contraction. In our r²SCAN tests against measured cells, insulators' volumes were typically 2% too large with Pr or Nd and 1 to 2% too small with Dy to Tm, against 0.5% too large with Y, La or Lu."], "structure": {"origin_choice": 2, "cell": {"a": 4.994, "b": 6.124, "c": 5.097}, "sites": [["Ho", "2a", 0.25, 0.25, 0.1559], ["Au", "2b", 0.25, 0.75, 0.1655], ["Au", "4e", 0.25, -0.0066, 0.6613]], "relaxed_in": "r²SCAN", "starting_structure": "a measured one from the Crystallography Open Database", "before_relaxation": {"space_group": "Pmmn", "origin_choice": 2, "cell": {"a": 4.966, "b": 6.06, "c": 5.086}, "sites": [["Ho", "2a", 0.25, 0.25, 0.155], ["Au", "2b", 0.25, 0.75, 0.155], ["Au", "4e", 0.25, 0, 0.655]]}}, "values": {"volume_Å3_per_atom": 19.49, "density_g_per_cm3": 16.1, "band_gap_eV": 0.0, "band_gap_with_spin_orbit_eV": 0.0, "magnetic_order_without_4f_moments": "none"}, "measured": ["Measured at an unlisted temperature: a = 4.966 Å, b = 6.060 Å and c = 5.086 Å (McMasters et al., Journal of the Less Common Metals, 1971; COD 1510499). The relaxed volume is 1.9% larger. In the measured cell, the relaxed fractional coordinates put every atom within 0.06 Å of its measured place."], "notes_on_the_results": {"notes": ["Relaxed HoAu₃: space group Pmmn, 8 atoms in the primitive cell, 19.49 Å³ per atom, 16.10 g/cm³", "Neighbours: Ho has 12 Au at 2.97 to 3.06 Å [anticuboctahedron]. Au1 has 8 Au (2 at 2.93, 2 at 2.97 and 4 at 3.08 Å) and 4 Ho (2 at 2.99 and 2 at 3.06 Å) [anticuboctahedron]. Au2 has 8 Au at 2.93 to 3.14 Å and 4 Ho (1 at 2.97, 1 at 3.02 and 2 at 3.05 Å) [anticuboctahedron].", "Formation energy: −0.791 eV per atom, from hcp Ho (space group P6_3/mmc; taken without spin, though weak 5d moments would lower it by about 20 meV per atom) and fcc Au (space group Fm-3m).", "Magnetism: no moments. No lower state came from starting with parallel spins. Ho's 4f moment is left out, since its 4f electrons are held in the core.", "Band gap (r²SCAN): none, so it is a metal. The density of states at the Fermi level, averaged over about 0.1 eV, is 0.32 per eV per atom.", "In VASP's r²SCAN it is a metal with spin–orbit coupling and without it. The coupling raises the density of states at the Fermi level by 0.01 per eV per atom, which would take the value in our DFT code's r²SCAN to 0.33.", "In VASP's r²SCAN the coupling raises the formation energy by 0.007 eV per atom, which would take the value in our DFT code's r²SCAN to −0.784."]}, "run_times": {"this_calculation": ["Our DFT code, r²SCAN single point, 5 runs (8 atoms): from 7 s (72 k-points, spin-polarised) to 21 s (588 k-points) on 4 vCPUs (AMD EPYC), summing to 58 s.", "Our DFT code, r²SCAN relaxation, 2 runs (8 atoms): 7 s (240 k-points, 5 steps) and 13 s (588 k-points, 6 steps) on 16 vCPUs (AMD EPYC).", "Our DFT code, r²SCAN single point with band energies (8 atoms, 300 k-points, bands at 255 k-points): 11 s on 16 vCPUs (AMD EPYC)."]}}